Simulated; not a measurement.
{"material": "Fm-3m HoTe(100) on Pnma TiB(001)", "family": "joints between two conductors", "design": {"substrate": "TiB", "film": "HoTe", "fit": 1}, "method": "One abrupt interface between two stoichiometric slabs in vacuum, at 0 K, with the film strained to the substrate. Each crystal was relaxed beforehand in r²SCAN+rVV10 in VASP. The learned potential PET-MAD ranked its faces and endings, and with D3 chose the arrangement, and but for a ferromagnet set the film's thinning and inner displacements and each slab's far face, which DFT holds as they are. r²SCAN+rVV10 in our DFT code (PAW, 480 eV, dipole correction) relaxed up to 6 Å on each side of the interface, and the same atoms of each slab alone, for up to three pairs of endings. The values are those of the pair with the highest work of separation less what its two cuts cost in the potential.", "check_against_measurements": {"summary": "The works were compared with published values for 30 pairs. The 6 pairs of solid elements, whose values rest on estimated surface energies, were 0.27 J/m² off (root mean square), but the 24 of a metal on a carbide, nitride or boride, mostly measured as liquid drops and then raised by 28% (the median by which the solid metals' calculated surface energies exceed their liquids' measured surface tensions), were 1.3 J/m² too high on average, and their differences hardly beat predicting none (1.15 against 1.26 J/m²). The work functions of 41 faces, nearly all of elements, were 0.31 eV off, and 0.11 eV too low on average. Works between other compounds, and the distance, are unchecked. About a fifth of the library was added after this comparison: most of its magnets, ordered alloys and semimetals, every crystal of over 24 atoms, and those with Pr, Nd or a noble gas.", "properties": {"work of separation": {"bar": "missed, with an error in a change of 1.18 J/m², against a bar of 0.45 and 1.44 for predicting no change", "least_change_taken_as_resolved": "1.45 J/m²"}, "contact potential": {"bar": "missed, with an error in a change of 0.41 eV, against a bar of 0.30 and 0.82 for predicting no change", "least_change_taken_as_resolved": "0.45 eV"}}}, "known_limit": "Where our DFT code holds a lanthanide's 4f shell in the core, it uses pslibrary's PAW files with an added f projector. That projector was set by agreement with VASP, so a repeat in VASP isn't wholly independent. Where a line on other endings gives only their values, their warnings weren't printed. Such an ending may have a field, charge in its bands, next to no gap or rearranged atoms, as about half of those in a test of junctions did.", "warnings": ["The 4f electrons of Ho are held in the core, as for a trivalent atom.", "Nothing tests whether the two crystals would react, or whether this interface could be grown. Other faces, endings or oxygen contents can give very different values."], "substrate": {"formula": "TiB", "space_group": "Pnma", "lattice_lengths_A": [6.101, 3.047, 4.554], "face": "(001)", "cells_in_the_ending": 1, "outer_planes_before_relaxing": "TiB, TiB at 1.1 Å, TiB at 2.3 Å", "bare_work_function_eV": 3.8}, "film": {"formula": "HoTe", "space_group": "Fm-3m", "lattice_lengths_A": [6.089, 6.089, 6.089], "face": "(100)", "cells_in_the_ending": 1, "outer_planes_before_relaxing": "HoTe, HoTe at 3.0 Å", "bare_work_function_eV": 3.32}, "fit": "2 cells of HoTe(100) on 2 of TiB(001), with [010] along [010], in 37.2 Å² and 64 atoms; the film is strained by +0.2% and +0.1% in the plane and +0.2% along its normal", "values": {"work_of_separation_J_per_m2": 2.07, "shortest_distance_across_A": 2.49, "contact_potential_eV": -0.47}, "standard_errors": {}, "definitions": {"work_of_separation_J_per_m2": "The energy to part the interface into two relaxed slabs, with the film still strained.", "shortest_distance_across_A": "The shortest distance between an atom of the substrate and one of the film.", "contact_potential_eV": "The film's work function less the substrate's, on the bare faces that join."}, "search": ["the learned potential PET-MAD, with D3's dispersion, relaxed 30 placings of 3 pairs of endings, and has a work of separation of 2.22 J/m² for this one", "TiB ends, before relaxing and in one cell of its face, in TiB, TiB at 1.1 Å, TiB at 2.3 Å", "HoTe ends, before relaxing and in one cell of its face, in HoTe, HoTe at 3.0 Å", "the potential has no spin, and was given Y in place of Ho"], "other_endings": ["in the same DFT with TiB ending in TiB, TiB at 1.3 Å, TiB at 2.3 Å, which ranks 0.12 J/m² behind: contact potential −0.26 eV and work of separation 1.86 J/m²", "in the same DFT with TiB ending in B, TiB at 1.0 Å, TiB at 2.2 Å, which ranks 0.20 J/m² behind: contact potential −0.55 eV and work of separation 2.07 J/m²"], "bonding": "shortest distance across 2.49 Å (Ho–B, the film's atom first); contacts within 1.17 times their covalent radii and 0.7 Å of both atoms' shortest: Ho–B 10.8 per nm² at 2.49–3.17 Å, Ho–Ti 8.1 per nm² at 2.86–3.25 Å, Te–Ti 13.4 per nm² at 2.86–3.11 Å", "structure": {"cell_A": [[6.094, 0.0, 0.0], [0.0, 6.101, 0.0], [0.0, 0.0, 38.4]], "symbols": "Ti B B Ti Ti B B Ti Ti B B Ti Ti B B Ti Ti B B Ti Ti B B Ti Ti B B Ti Ti B B Ti Ti B B Ti Ti B B Ti Ti B B Ti Ti B B Ti Ho Te Ho Te Ho Te Ho Te Ho Te Ho Te Ho Te Ho Te", "substrate_atoms": 48, "positions_from_the_learned_potential_A": [[2.28, 4.27, 6.96], [0.76, 5.84, 7.24], [2.28, 0.2, 7.91], [0.76, 1.95, 8.07], [0.76, 4.99, 9.29], [2.28, 3.22, 9.33], [0.76, 2.86, 10.24], [2.29, 1.08, 10.35], [2.29, 4.13, 11.52], [0.76, 5.92, 11.62], [2.29, 0.18, 12.52], [0.76, 1.97, 12.62], [0.76, 5.02, 13.79], [2.29, 3.23, 13.89], [0.76, 2.87, 14.79], [2.29, 1.09, 14.9], [2.3, 4.13, 16.05], [0.76, 5.91, 16.14], [2.29, 0.17, 17.08], [0.76, 1.94, 17.14], [0.76, 5.01, 18.24], [2.3, 3.23, 18.51], [0.76, 2.87, 19.12], [2.24, 1.15, 19.48], [5.33, 4.27, 6.96], [3.81, 5.84, 7.24], [5.33, 0.2, 7.91], [3.81, 1.95, 8.07], [3.81, 4.99, 9.29], [5.33, 3.22, 9.33], [3.81, 2.86, 10.24], [5.33, 1.08, 10.35], [5.33, 4.13, 11.52], [3.81, 5.92, 11.62], [5.33, 0.18, 12.52], [3.81, 1.97, 12.62], [3.81, 5.02, 13.79], [5.33, 3.23, 13.89], [3.81, 2.87, 14.79], [5.33, 1.09, 14.9], [5.33, 4.13, 16.05], [3.81, 5.91, 16.18], [5.33, 0.17, 17.07], [3.81, 1.93, 17.17], [3.82, 5.02, 18.37], [5.32, 3.23, 18.51], [3.81, 2.77, 19.28], [5.38, 1.15, 19.47], [3.78, 5.11, 30.76], [3.78, 2.06, 31.44], [3.78, 2.05, 28.34], [3.78, 5.1, 27.8], [3.78, 5.09, 24.41], [3.78, 2.04, 25.09], [3.77, 2.38, 22.04], [3.76, 5.44, 21.33], [0.73, 2.06, 30.76], [0.73, 5.11, 31.44], [0.73, 5.1, 28.34], [0.73, 2.05, 27.8], [0.73, 2.28, 24.74], [0.74, 5.25, 25.09], [0.7, 4.39, 21.14], [0.73, 1.41, 21.95]], "relaxed_positions_A": [[2.28, 4.27, 6.96], [0.76, 5.84, 7.24], [2.28, 0.2, 7.91], [0.76, 1.95, 8.07], [0.76, 4.99, 9.29], [2.28, 3.22, 9.33], [0.76, 2.86, 10.24], [2.29, 1.08, 10.35], [2.29, 4.13, 11.52], [0.76, 5.92, 11.62], [2.29, 0.18, 12.52], [0.76, 1.97, 12.62], [0.76, 5.02, 13.79], [2.29, 3.23, 13.89], [0.76, 2.86, 14.79], [2.29, 1.09, 14.9], [2.3, 4.13, 16.07], [0.76, 5.92, 16.14], [2.29, 0.18, 17.08], [0.76, 1.94, 17.12], [0.76, 5.0, 18.22], [2.29, 3.23, 18.52], [0.76, 2.81, 19.09], [2.24, 1.13, 19.51], [5.33, 4.27, 6.96], [3.81, 5.84, 7.24], [5.33, 0.2, 7.91], [3.81, 1.95, 8.07], [3.81, 4.99, 9.29], [5.33, 3.22, 9.33], [3.81, 2.86, 10.24], [5.33, 1.08, 10.35], [5.33, 4.13, 11.52], [3.81, 5.92, 11.62], [5.33, 0.18, 12.52], [3.81, 1.97, 12.62], [3.81, 5.02, 13.79], [5.33, 3.23, 13.89], [3.81, 2.87, 14.79], [5.33, 1.09, 14.9], [5.32, 4.13, 16.07], [3.81, 5.91, 16.19], [5.32, 0.18, 17.08], [3.81, 1.95, 17.17], [3.81, 4.99, 18.39], [5.32, 3.23, 18.52], [3.81, 2.75, 19.31], [5.37, 1.13, 19.51], [3.78, 5.22, 30.76], [3.78, 2.17, 31.44], [3.78, 2.17, 28.34], [3.78, 5.22, 27.8], [3.79, 5.18, 24.54], [3.78, 2.15, 25.13], [3.8, 2.35, 22.08], [3.78, 5.4, 21.45], [0.73, 2.17, 30.76], [0.73, 5.22, 31.44], [0.74, 5.22, 28.34], [0.74, 2.17, 27.8], [0.73, 2.3, 24.74], [0.74, 5.3, 25.15], [0.72, 4.39, 21.01], [0.75, 1.47, 21.95]], "largest_force_eV_per_A": 0.037}, "run_times": ["structure search with the learned potential PET-MAD and D3 (64 atoms): 125 s on 16 vCPUs (AMD EPYC).", "r²SCAN+rVV10 relaxation of a slab in our DFT code, 7 runs (16 to 64 atoms): 28 to 243 s each on 16 vCPUs (AMD EPYC).", "r²SCAN+rVV10 single point of a slab in our DFT code, 7 runs (16 to 64 atoms): 18 to 248 s each on 16 vCPUs (AMD EPYC, Intel Xeon)."]}